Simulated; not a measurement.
{"formula": "ZnCoRhO4", "space_group": "Imma", "property": "Bader charges", "method": {"name": "r²SCAN+U (U = 2.3 eV on Co), with Bader's analysis of the density", "program": "our DFT code", "known_error": "In our tests on over 100 crystals, our DFT code's and VASP's mean charges of an element differed by 0.01 e in the median, and by about 0.3 e at most, in perchlorates, where our DFT code's match a calculation with all the electrons."}, "notes": ["A Bader charge is not an oxidation state: in a salt it's usually smaller, and in an alloy it also counts how the atoms share the space.", "Our own script averages the atoms' charges, and gives any maximum of the density on a bond between two like atoms of a non-metal or metalloid to those atoms.", "The remaining notes are on the crystal's structure and ground state.", "In a compound of low-spin Fe, Co or Ni without moments, the gap in r²SCAN+U can be too wide as well as too narrow."], "structure": {"cell": {"a": 5.778, "b": 5.942, "c": 8.322}, "sites": [["Zn", "4e", 0, 0.25, 0.6271], ["Co", "4c", 0.25, 0.25, 0.25], ["Rh", "4a", 0, 0, 0], ["O", "8h", 0, 0.0322, 0.2444], ["O", "8i", 0.2358, 0.25, 0.0204]], "relaxed_in": "r²SCAN+U (U = 2.3 eV on Co)", "starting_structure": "a calculated one from the Alexandria database"}, "values": {"mean_charges_e": {"Zn": 1.34, "Co": 1.51, "Rh": 1.37, "O": -1.05}, "mean_basin_volumes_Å3": {"Zn": 10.8, "Co": 7.2, "Rh": 11.5, "O": 10.5}}, "ground_state": {"method": "r²SCAN+U", "program": "our DFT code", "energy_above_hull_meV_per_atom": 9, "magnetic_order": "none"}, "run_times": {"this_property": ["Our DFT code, r²SCAN+U single point with Bader charges (14 atoms, 300 k-points): 76 s on 4 vCPUs (Intel Xeon)."]}}